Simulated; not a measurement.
{"formula": "Na3Sr2US6", "space_group": "C2/m", "property": "band gap", "method": {"name": "HSE06, without phonons or spin–orbit coupling", "program": "dft", "known_error": "We have no test on such magnets, and in our tests on four magnetic dioxides of actinides HSE06 missed the measured gap by 0.3 eV on average."}, "notes": ["Whether the gap is direct is judged in the zone of the magnetic cell, which is twice as large as the crystal's primitive cell and folds its bands.", "Spin–orbit coupling, which is left out, splits a partly filled f shell, and may change this gap markedly.", "The remaining notes are on the crystal's structure and ground state.", "A partly filled 5f shell has several states in r²SCAN, and a calculation can end in one that is up to 0.1 eV per atom above the lowest, with another gap and another ranking of the magnetic orders.", "The ground state's moments on uranium are the spins alone, without the orbital moments that spin–orbit coupling brings. The real moments on uranium, and their order, may be quite different, or they may vanish.", "r²SCAN puts the filled 5f levels of uranium too high and the empty ones too low, so the real gap may be much wider than r²SCAN's.", "r²SCAN+rVV10 can choose the wrong magnetic order, or give one to a crystal that really has none."], "structure": {"cell": {"a": 7.184, "b": 12.439, "c": 6.955, "beta": 110.47}, "sites": [["Na", "2a", 0, 0, 0], ["Na", "4g", 0, 0.3334, 0], ["Sr", "4h", 0, 0.167, 0.5], ["U", "2d", 0, 0.5, 0.5], ["S", "4i", 0.2775, 0, 0.7299], ["S", "8j", 0.2305, 0.3491, 0.7379]], "relaxed_in": "r²SCAN+rVV10", "starting_structure": "a calculated one from the Alexandria database"}, "values": {"band_gap_eV": 2.87, "gap_type": "direct", "least_direct_gap_eV": 2.87, "band_gap_with_spin_orbit_eV": null}, "ground_state": {"method": "r²SCAN+rVV10", "program": "dft", "energy_above_hull_meV_per_atom": 0, "band_gap_eV": 1.51, "band_gap_with_spin_orbit_eV": 1.26, "magnetic_order": "antiferromagnetic"}, "notes_on_the_results": {"notes": ["HSE06 with spin–orbit coupling isn't set up here for magnets. The change that the coupling makes in r²SCAN+rVV10 would leave a gap of 2.62 eV, but what it does to this partly filled shell there needn't hold in HSE06."]}, "run_times": {"this_property": ["HSE06 single point with band energies, 2 runs (24 atoms, 12 k-points, bands at 4 k-points, spin-polarised): 5.6 to 9.9 min each on 16 vCPUs.", "PBEsol+U single point, 2 runs (24 atoms, 9 k-points, spin-polarised): 27 to 53 s each on 4 vCPUs (Intel Xeon).", "PBEsol+U search for the lowest filling of the orbitals (24 atoms, 9 k-points, spin-polarised, light settings): 18 s on 4 vCPUs (Intel Xeon).", "Together these used 4.2 vCPU-hours."]}}